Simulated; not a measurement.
{"formula": "Ba3Y2MoO9", "space_group": "P-3m1", "property": "refractive index and optical absorption", "method": {"name": "r²SCAN by independent particles, moved to HSE06's gap, without excitons, local fields, phonons or spin–orbit coupling", "program": "dft", "known_error": "In our tests on 54 crystals with direct gaps over 1.2 eV, it missed the refractive index measured below the gap by 3% on average, while Abbe numbers were about a quarter too high, and absorption near the edge was often only half the measured."}, "notes": ["The onsets share the error of HSE06's gap. In our tests on 25 oxides of early transition metals to which it gave 2 to 4 eV, HSE06 missed the measured gap, mostly an edge of absorption, by 0.4 eV on average, and was usually too wide.", "The remaining notes are on the crystal's structure and ground state.", "The gap in r²SCAN is typically 20 to 30% too narrow, by our tests."], "caution": "The crystal's structure or ground state is in some doubt; see the notes after the results.", "values": {"refractive_index_at_long_wavelengths": 2.1, "electronic_permittivity": 4.43, "refractive_index_at_589_nm": 2.18, "birefringence_at_long_wavelengths": 0.004, "birefringence_at_589_nm": 0.006, "abbe_number": 19, "onset_of_direct_absorption_at_1_per_μm_eV": 3.43, "onset_above_band_gap_eV": 0.27, "onset_of_direct_absorption_at_10_per_μm_eV": 3.87, "direct_absorption_at_589_nm_per_μm": 0, "efficiency_of_an_ideal_solar_cell_0.5_μm_thick_by_direct_absorption_percent": 1.4}, "structure": {"cell": {"a": 6.036, "c": 7.364}, "sites": [["Ba", "1a", 0, 0, 0], ["Ba", "2d", "1/3", "2/3", 0.3155], ["Y", "2d", "1/3", "2/3", 0.8288], ["Mo", "1b", 0, 0, 0.5], ["O", "3e", 0.5, 0, 0], ["O", "6i", 0.1512, 0.8488, 0.6493]], "relaxed_in": "r²SCAN", "starting_structure": "a guess, made by putting other elements into another crystal's structure, and relaxing or resizing it with learned potentials"}, "ground_state": {"method": "r²SCAN", "program": "dft", "energy_above_hull_meV_per_atom": 9, "magnetic_order": "none"}, "notes_on_the_results": {"notes": ["Every transition is moved up by 0.92 eV, which makes the least direct gap 3.24 eV, as in HSE06. The band gap in HSE06 is 3.16 eV, and without phonons nothing is absorbed between the two.", "The transition across r²SCAN's least direct gap, at Γ, is forbidden or nearly so: its Kane energy 2|p|²/m is under 0.01 eV. The first transition at that point whose mean Kane energy is 1 eV or more lies 1.13 eV higher.", "The polarisations' onsets lie close together: their spread, from where one reaches 1 per μm to where all do, is 0.06 eV.", "Up to 10 eV, the mean ε₂, smoothed by 0.1 eV, has peaks of 6.5 at 4.9 eV and 6.9 at 8.6 eV.", "Sunlight (AM1.5G) offers 1.2 mA/cm² above the band gap of 3.16 eV, of which a film 500 nm thick on a mirror, with no reflection at its front, absorbs 0.5 by direct transitions. With only the radiative loss of a perfect absorber with that gap, a film's efficiency would be 1.4%.", "The remaining notes are on the crystal's structure and ground state.", "The crystal lies 9 meV per atom above another structure of this formula, one built by analogy with a form of Ba₃Er₂MoO₉, in space group C2/c."]}, "run_times": {"this_property": ["HSE06 single point with band energies (15 atoms, 36 k-points, bands at 3 k-points): 26 s on 16 vCPUs (AMD EPYC).", "r²SCAN single point with independent-particle optics (15 atoms, 100 k-points, 139 bands, k·p interpolation between the k-points): 46 s on 4 vCPUs (AMD EPYC).", "r²SCAN single point with independent-particle optics (15 atoms, 100 k-points, 1 k-point for the optics, 53 empty bands): 14 s on 4 vCPUs (AMD EPYC).", "Together these used 11 vCPU-minutes."]}}